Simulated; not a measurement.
{"defect": "a dangling bond on O, backed by one Si", "passivant": "H", "place": "5.4 Å into the amorphous SiO₂ from interface 1, squeezed Si(001) under SiO₂", "stack": "SiO₂ on squeezed Si(001)", "series": ["H on the dangling bonds in a stack of SiO₂ on squeezed Si(001)", "H, at the dangling bond that H115 leaves in a stack of SiO₂ on Si(001) (model 3), and in stacks of the same bonding, by the stack's biaxial strain"], "model": "The clean cell has 208 atoms and is 10.7 × 10.7 Å in the plane. It repeats 18 Å of Si and 12 Å of amorphous SiO₂, with no vacuum. In the plane the Si is squeezed by 1.5% from r²SCAN's lattice constant (a = 5.444 Å), and the oxide with it. The film is one small, fully bonded network of about 2.2 g/cm³, which stands in for the glass. The channel's atoms with one, two and three bonds to O number 2, 5 and 2 at interface 1, and 2, 5 and 0 at interface 2. The cell has the bonds of a model of SiO₂ on Si(001). That is one of 48 networks that were annealed by switching bonds under a model of springs, with six H atoms on chosen sorts of site. The learned potential PET-MAD relaxed the lowest, and r²SCAN chose among eight for a low energy, a clean gap, a small field in the channel and a usual density. The cell was aged until 47 anneals and pushes with PET-MAD proposed nothing that r²SCAN put 0.01 eV lower. r²SCAN then relaxed its atoms and its period. A real interface has many local structures, and this is only one. The disorder of so small a cell leaves a built-in field of about 0.5 V/nm in the film, in HSE06, which shifts its levels with depth.", "method": "Plane-wave PAW DFT in our DFT code, with waves that fade out about a cutoff of 510 eV and end at 561, the one k-point (¼, ¼, ¼) and 0.01 eV of Gaussian smearing. The meta-GGA r²SCAN and the screened hybrid HSE06 each relaxed all the atoms, at a fixed lattice. The learned potential PET-MAD, which knows no charge, relaxed 20 starts of the bare defect and 13 with the passivant, and proposed their forms. Rough neutral single points, and then the relaxed states' orbitals, suggested which charges could be stable with the Fermi level between about -1.6 and 2.5 eV on HSE06's scale below. No charge past ±4 was tried, nor past ±2 in a cell that differs from the clean one only by an O atom or an added H. r²SCAN relaxed the likeliest forms, and any that were built by rule, with the charge 0 or −1 when bare and 0 with the passivant. In each charge that the passivated one held, it also relaxed any new form among the lowest two that another learned potential found from those forms and 32 or more distortions. HSE06 relaxed the lowest of them, and further starts. Each charge's lowest state was then solved again with a free spin and a search for lower electronic states. A charge counts only if it stays at the defect, and its periodic images are removed by this study's own solution of Komsa and Pasquarello's model for layered dielectrics. The single points are only of the charges that HSE06 holds. So small a cell can't show a shallow level. A layer's band edges are calculated apart, in the same functional on a k-mesh, and lined up by the potential at its inner atoms. They are the bulk material's, and lack a thin layer's confinement, though a monolayer's are those of the lone sheet. A crystal's have r²SCAN's shift from spin–orbit coupling, which nothing else has, and a glass's lie in the tails of its bands. No energy has vibrations or temperature.", "known_errors": "Against 10 measured activation energies of H₂'s reaction with dangling bonds and of the H's loss, with zero-point terms, HSE06 was 0.35 eV off on average (16% of their size). That missed our marks, but beat predicting no change between like cases. The others' mean misses were: HISS 0.36 eV (17%), r²SCAN 0.39 eV (18%). At the Si and Ge of a channel, its barriers counted from H₂ in the gas were on average 0.33 eV too low (21%), and its energies to free an H atom 0.48 eV too high (18%). Some of the measured barriers count from H₂ dissolved in the oxide, which could move that first error by 0.1 eV (6%) either way. Those are all in Si, SiGe, SiC or SiO₂, and no other material's, passivant's or step's energy was checked. r²SCAN's anharmonic X–H stretches were on average 2.6% from 12 measured ones, some of them on free surfaces. That failed our check, as it did no better between like cases than predicting no change. Against 10 measured levels of dangling bonds at Si and SiC under SiO₂, HSE06 was 0.58 eV off on average (28% of the gap). That failed our check, as it did no better between like cases than predicting no change. On Si its +1/0 levels were on average 0.31 eV too low (28%), and its 0/−1 levels 0.13 eV too high (12%). On SiC those of a C adatom over a second-layer C, which may not be the measured centre, were 2.01 eV too high (62%). Against 46 measured levels of main-group defects in bulk crystals, placed in the middle of such stacks' channels, HSE06 gave a value for 43, and was 0.13 eV off on average (7% of the gap). That missed our marks, but beat predicting no change between like cases. Against 24 measured levels of transition metals placed likewise, HSE06 was 0.18 eV off on average (13% of the gap). That passed our check. Against 9 measured levels in insulators, which are less surely assigned, HSE06 gave a value for 7, and was 0.54 eV off on average (8% of the insulator's calculated gap), mostly too low. That missed our marks, but beat predicting no change between like cases. Against 36 measured valence offsets at insulators, HSE06 was 0.73 eV off on average (36% of their size), mostly too low. That missed our marks, but beat predicting no change between like cases. HSE06's isotropic hyperfine couplings were a median of 22% from 9 measured ones. That missed our marks, but beat predicting no change between like cases. A 4×4 k-mesh moved r²SCAN's formation energies of seven defects by up to 0.03 eV (about 1%) in a stack on Si that is 12 Å wide, and a Si vacancy's by 0.18 eV (about 5%) in one of 11 Å. The search for forms had one round unless the method says two, and it can miss a lower one, above all in a glass. After one round, a harder search put some charge over 0.1 eV lower in r²SCAN in 18 of 70 random defects, by 0.55 eV on average (19% of those formation energies) and up to 1.3. After two, a third round did so in 8 of 50 others, by 0.47 eV on average (23% of those formation energies) and up to 1.0. A state with fewer than two unpaired electrons had our DFT code's light search for lower electronic states, and its standard one lowered none of 180 such states. In 139 defects, VASP's r²SCAN levels on the same structures differed by 0.02 eV on average (0.8% of the first layer's HSE06 gap). In 73 cases drawn at random, a wider search from another seed found a passivated form over 0.1 eV lower in r²SCAN for 21, by up to 3.44 eV (74% of its binding energy). In 69 cases, VASP's r²SCAN binding energy on the same structures differed by 0.03 eV on average (0.5%).", "notes": ["The passivated site is the clean stack's own, which was built round this H.", "In each charge the search preferred forms in which the passivant stays as a cap on that atom. One with other bonds can be lower.", "The lone interstitial: In HSE06's charge +1 it brings the new bond O114–H209.", "Bare: In r²SCAN charge −1 lies 1.63 eV lower, by its relaxation alone, once the defect has moved to a site nearby, which isn't counted here.", "Bare: The defect may have further levels in its own layer's wider gap, since a charge whose orbital lies in the bands of Si can't be kept on it here.", "Bare: At a level outside the gap of Si, one of the two charges would in time give its carrier to those bands. It stays at the defect here, since this thin cell's gap is wider or its own atoms hold it.", "With the passivant: No other charge was run, as no form had an orbital at the defect that could take one in that range. This cell can't show a shallow level.", "With the passivant: The defect may have further levels in its own layer's wider gap, since a charge whose orbital lies in the bands of Si can't be kept on it here."], "conventions": "Edges, levels and orbitals count from each functional's own valence edge of Si, where that layer comes nearest to the bare defect, though a lone interstitial inside that layer counts from the edge at its own place. A built-in field makes that edge vary with depth, which moves any energy that changes the charge. A binding energy is what it takes to remove the passivant, and a reaction energy is negative where passivation gives energy off. An energy at an edge or at mid-gap has the Fermi level there in Si, and each defect in its lowest held charge. Atoms keep their numbers in the clean stack, added ones follow those, and z runs across the layers. Each near atom is at its periodic image nearest the defect, so a bond may cross the cell's edge. An IAO charge is an atom's charge in our DFT code's intrinsic atomic orbitals.", "band_edges_eV": {"HSE06": {"Si": {"valence": 0.0, "conduction": 0.95}, "amorphous SiO₂": {"valence": -3.84, "conduction": 3.63}}, "HISS": {"Si": {"valence": 0.0, "conduction": 1.23}, "amorphous SiO₂": {"valence": -4.34, "conduction": 4.2}}, "TASK": {"Si": {"valence": 0.0, "conduction": 0.8}, "amorphous SiO₂": {"valence": -3.65, "conduction": 4.84}}, "r²SCAN": {"Si": {"valence": 0.0, "conduction": 0.58}, "amorphous SiO₂": {"valence": -3.26, "conduction": 3.11}}, "G₀W₀ from HSE06, in the bulk crystal, on HSE06's scale, with no like correction to the defect's levels": {"known_error": "G₀W₀'s edges aren't shown to be better than the hybrids'. It has no vertex terms or vibrations, its gap of Si is 1.41 eV, or 26% over the 1.12 measured at room temperature, and a start from r²SCAN made seven crystals' gaps 6 to 15% narrower.", "Si": {"valence": -0.55, "conduction": 0.68}}}, "binding_energy_eV": {"against a free H atom": {"with both in charge 0": {"HSE06": 5.46, "HISS": 5.48}, "at the valence edge": {"HSE06": 5.23, "HISS": 5.48, "r²SCAN": 4.89}, "at mid-gap": {"HSE06": 4.75, "HISS": 4.93, "r²SCAN": 4.6}, "at the conduction edge": {"HSE06": 4.28, "HISS": 4.32, "r²SCAN": 4.31}}, "against interstitial H, as found at one place 5.6 Å into the amorphous SiO₂": {"at the valence edge, where HSE06 gives that the charge +1": {"HSE06": 3.58, "r²SCAN": 3.53}, "at mid-gap, where HSE06 gives that the charge +1": {"HSE06": 3.58, "r²SCAN": 3.53}, "at the conduction edge, where HSE06 gives that the charge +1": {"HSE06": 3.58, "r²SCAN": 3.53}}}, "reaction_energy_at_mid-gap_eV": {"exchanging atoms with H₂ molecules": {"HSE06": -2.49, "HISS": -2.67, "r²SCAN": -2.27}}, "effect on the gap of Si": {"bare, it has the charge −1 across the gap, as a fixed charge or an ionised acceptor; with the passivant, it is neutral across the gap": ["HSE06", "r²SCAN"], "bare, it has a deep level in the gap; with the passivant, it is neutral across the gap": ["HISS"]}, "lowest_held_charges_as_the_Fermi_level_rises_through_that_gap": {"bare": {"HSE06": ["−1"], "HISS": ["0", "−1"], "TASK": ["−1"], "r²SCAN": ["−1"]}, "passivated": {"HSE06": ["0"], "HISS": ["0"], "r²SCAN": ["0"]}}, "charge_transition_levels_eV": {"bare": {"0/−1": {"HSE06": -0.23, "HISS": 0.06, "TASK": -0.71}}, "passivated": "No deep level was found."}, "agreement_of_the_functionals": {"spread_of_the_binding_energy_at_mid-gap": "0.33 eV, or 7% of HSE06's binding energy", "all_give_the_reaction_with_the_elements_one_sign": true, "all_give_one_effect_on_the_gap": false}, "bare_at_mid-gap_in_HSE06": [{"charge": "−1", "net_spin_moment_mu_B": 0, "atoms": [{"atom": "O114", "bonds_angstrom": {"Si124": 1.531}, "iao_charge": -1.06, "iao_charge_in_the_clean_stack": -0.86}], "largest_move_of_a_host_atom_angstrom": {"within 5 Å": 0.22, "beyond": 0.17}, "localised_orbitals": [{"eV": -1.75, "spin": "both", "filling": 1.0, "share_on_the_near_atoms": 0.83, "largest_shares": {"O114": 0.62}}, {"eV": -0.19, "spin": "both", "filling": 1.0, "share_on_the_near_atoms": 0.99, "largest_shares": {"O114": 0.83}}, {"eV": -0.18, "spin": "both", "filling": 1.0, "share_on_the_near_atoms": 0.99, "largest_shares": {"O114": 0.84}}], "included_correction_for_periodic_images_eV": 0.16}], "passivated_in_HSE06": [{"charge": "0", "net_spin_moment_mu_B": 0, "atoms": [{"atom": "O114", "bonds_angstrom": {"H115": 0.96, "Si124": 1.612}, "bond_angles_degrees": [120.5], "iao_charge": -0.86, "iao_charge_in_the_clean_stack": -0.86}, {"atom": "H115", "bonds_angstrom": {"O114": 0.96}, "iao_charge": 0.4, "iao_charge_in_the_clean_stack": 0.4}], "distances_across_the_defect_angstrom": {"O114–H115": 0.96}, "largest_move_of_a_host_atom_angstrom": {"within 5 Å": 0.01, "beyond": 0.0}, "included_correction_for_periodic_images_eV": 0.0, "near_atoms_angstrom": {"O114": [-0.22, -0.19, -0.38], "H115": [0.22, 0.19, 0.38], "Si124": [0.04, 0.43, -1.85], "O148": [1.08, 1.2, 1.92], "O166": [-0.2, 2.04, -1.93], "O157": [1.52, 0.11, -2.42], "O168": [1.75, 2.28, -0.28], "O162": [-0.9, -0.27, 2.79], "O177": [-1.04, -0.26, -2.81], "Si142": [0.37, 0.6, 3.24], "Si119": [2.22, 2.13, 1.25], "Si126": [0.61, 3.12, -1.06], "O158": [3.48, -0.41, -0.71], "Si127": [2.96, -0.55, -2.23], "O147": [-0.31, 3.79, 0.08], "O180": [3.65, 1.41, 1.21], "Si138": [-1.66, -1.63, -3.37], "O192": [-0.96, -2.97, -2.78], "O178": [1.43, -0.36, 3.99]}}], "hydrogen's_vibrations_in_r²SCAN": {"charge": "0", "stretches_with_only_that_bond's_atoms_moving_per_cm": [{"bond": "O114–H115", "length_angstrom": 0.963, "with_H": {"harmonic": 3771, "anharmonic_fundamental": 3575}, "with_D": {"harmonic": 2745, "anharmonic_fundamental": 2641}}], "harmonic_modes_of_its_H_with_all_other_atoms_held_per_cm": [427, 852, 3660], "their_zero_point_energy_eV": {"H": 0.306, "D": 0.217}}, "higher_forms_with_the_passivant": {"charge 0": {"r²SCAN": [{"eV_higher": 0.07, "net_spin_moment_mu_B": 0}, {"eV_higher": 0.11, "net_spin_moment_mu_B": 0}]}}, "run_times": ["r²SCAN relaxation in our DFT code, 5 runs (207 to 208 atoms): 33 to 404 s each on 16 vCPUs (AMD EPYC, Intel Xeon).", "search of the defect's forms with the learned potential PET-MAD, 4 runs (207 to 209 atoms): 251 to 512 s each on 16 vCPUs (AMD EPYC).", "r²SCAN single point with a search for lower states in our DFT code, 2 runs (207 to 208 atoms): 86 to 180 s each on 16 vCPUs (AMD EPYC, Intel Xeon).", "r²SCAN rough single points on the proposed forms in our DFT code, 9 runs (207 to 209 atoms): 19 to 208 s each on 16 vCPUs (AMD EPYC, AMD EPYC 9755, Intel Xeon).", "HSE06 relaxation in our DFT code (208 atoms): 219 s on 16 vCPUs (AMD EPYC).", "HSE06 single point with a search for lower states in our DFT code, 3 runs (207 to 208 atoms): 24 to 46 s each on one H200.", "HSE06 relaxation in our DFT code, 3 runs (207 atoms): 18 to 78 s each on one H200.", "HISS single point with a search for lower states in our DFT code, 3 runs (207 to 208 atoms): 54 to 71 s each on one H200.", "TASK single point with a search for lower states in our DFT code, 3 runs (207 to 208 atoms): 69 to 441 s each on 16 vCPUs (AMD EPYC, Intel Xeon).", "r²SCAN relaxation in our DFT code, 34 runs (208 to 209 atoms): 9 to 26 s each on one H100.", "relaxations with a learned potential, and not DFT, 7 runs (208 to 209 atoms): 3 to 14 s each on one shared H100.", "r²SCAN single point with a search for lower states in our DFT code, 4 runs (208 to 209 atoms): 10 to 11 s each on one H100.", "HSE06 relaxation in our DFT code, 5 runs (208 to 209 atoms): 13 to 22 s each on one H100.", "HSE06 single point with a search for lower states in our DFT code, 4 runs (208 to 209 atoms): 25 to 30 s each on one H100.", "HISS single point with a search for lower states in our DFT code (208 atoms): 41 s on one H100.", "r²SCAN displacements of hydrogen in our DFT code (208 atoms): 438 s on 16 vCPUs (AMD EPYC 9755)."]}